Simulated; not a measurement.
{"formula": "CsTlPbBi2", "space_group": "I-4m2", "property": "optical response and colour of a metal", "method": {"name": "r²SCAN+rVV10", "program": "dft", "known_error": "In our tests on 21 metals, its reflectance near 633 nm missed the measured one by 4 percentage points in the median, but by 19 to 28 in copper, TiN and AuAl₂, and in an earlier test by 38 in VN."}, "notes": ["The spectrum is that of independent particles, without local fields or spin–orbit coupling. The free electrons' damping isn't calculated, but taken as 0.1 eV. The transitions between bands are smeared by 0.1 eV, and their lifetimes, which would smooth peaks and dips, are left out.", "A reflectance is a flat surface's at normal incidence, and the colour is that of its mirror reflection in daylight. They and ε are means over polarisations. The film is free-standing and has that mean ε, and the sunlight is AM1.5G. The sphere is far smaller than the wavelength, and a value for a range is a mean over photon energy. The dip is the lowest clear local minimum from 390 to 750 nm, and its place is only rough.", "The lowest plasmon is taken as the first energy at which ε₁ rises through zero with an ε₂ under 2, or under 5 if that zero is sharp. The strongest peak of energy loss can lie far higher. Over 8 eV ε₁ often grazes zero, so the plasmon can be many eV wide, and another zero could have counted. Its energy hasn't been tested against measurement."], "structure": {"cell": {"a": 5.402, "c": 13.393}, "sites": [["Cs", "2a", 0, 0, 0], ["Tl", "2c", 0, 0.5, 0.25], ["Pb", "2d", 0, 0.5, 0.75], ["Bi", "4e", 0, 0, 0.3839]], "relaxed_in": "r²SCAN+rVV10", "starting_structure": "a calculated one from the Alexandria database"}, "values": {"unscreened_plasma_energy_of_free_electrons_eV": 2.02, "least_unscreened_plasma_energy_over_polarisations_eV": 1.89, "polarisation_of_plasmon_and_onset": "along c", "lowest_plasmon_eV": 9.39, "interband_onset_eV": null, "reflectance_percent": {"450 nm": 51, "550 nm": 48, "633 nm": 44, "650 nm": 43}, "permittivity_at_633_nm": {"ε1": 12, "ε2": 16}, "dip_in_reflectance": {"wavelength_nm": 520, "reflectance_percent": 45}, "interband_ε2": {"0.5 eV": 30, "0.75 eV": 24, "1 eV": 16, "1.25 eV": 11, "1.5 eV": 16, "2 eV": 17, "3 eV": 15, "5 eV": 4.6}, "colour_CIELAB": {"L*": 74, "a*": 2, "b*": -3, "C*": 4}, "sunlight_absorbed_by_an_opaque_piece_percent": 54, "daylight_through_a_10_nm_film_percent": 24, "width_of_hyperbolic_range_eV": 0.0, "absorption_of_a_small_sphere_in_water_um2_per_um3": {"400 to 700 nm": 13, "700 to 1350 nm": 5.5}, "mean_interband_ε2_from_800_to_2500_nm": 18}, "ground_state": {"method": "r²SCAN+rVV10", "program": "dft", "energy_above_hull_meV_per_atom": 0, "magnetic_order": "none"}, "notes_on_the_results": {"notes": ["The free electrons' plasma energy is 2.02 eV (1.9 across c and 2.3 along c). The plasmon is given for light polarised along c, where the crystal conducts best. That polarisation's ε₁ first rises through zero at 0.30 eV, but with an ε₂ of 42 that is too damped to count as a plasmon. The lowest zero that is sharp, or has little loss, is the plasmon at 9.39 eV.", "Up to 8 eV, the mean ε₂ of the transitions between bands has local peaks of 31 at 0.4 eV and 20 at 2.7 eV. For light polarised along c, the ε₂ of the transitions between bands is already over 1 at 0.3 eV, the lowest energy that is looked at, so no onset is given. A clear window, in which it stays under 1 just above the plasmon, is looked for only where the plasmon lies under 5 eV.", "At 633 nm, depending on the polarisation, it reflects 41% across c and 51% along c, a contrast of 10 points.", "The absorption of a small sphere of it in water has no strong, clear peak between 0.5 and 5 eV, but rises to 117 μm² per μm³ by 5 eV. The sphere's plasmon needs ε₁ near −3.5 and a small ε₂.", "From 2.70 eV to 3.82 eV, ε₁ is negative for one polarisation and positive for another, and that is the widest of several such stretches. But to count as hyperbolic it has to be larger in size than ε₂ in both, and no such range is 0.05 eV wide. Within that stretch it comes nearest at 3.52 eV, where ε is 2.7 + 11i across c and −8.4 + 10i along c."]}, "run_times": {"this_property": ["r²SCAN+rVV10 single point with independent-particle optics (5 atoms, 288 k-points, 144-point k-mesh for the optics, 86 bands, k·p interpolation between the k-points): 48 s on 4 vCPUs (Intel Xeon)."]}}